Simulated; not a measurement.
{"formula": "La5Mo2O12", "space_group": "P1", "property": "phonon spectrum", "method": {"name": "harmonic phonons by finite displacements in r²SCAN+U", "program": "The DFT code for the forces and phonopy 4.13 for the interpolation, with our own scripts for the force constants and sums", "known_error": "In our tests of r²SCAN on magnetic insulators, mostly with a U, the highest optical frequency at Γ, without any longitudinal shift, was typically 1% from the measured one and at worst 35% (17 crystals), and the entropy, which lacks the spins' part, up to 22% too low (4)."}, "notes": ["The force constants are from frozen waves at 8 distinct wavevectors, on a superlattice that is at least 12 Å across.", "The LO–TO splitting is from Born charges and ε∞ found by perturbation theory with PBEsol+U, on the crystal as relaxed in PBEsol+U, with a U of 4.38 eV on Mo, so the longitudinal modes and the highest frequency are less sure than the rest.", "The sums over the modes are given whether or not the crystal survives to each temperature, and leave out anharmonicity, thermal expansion and the spins' part.", "An instability between the calculated wavevectors could be missed, as could a weak one to a uniform strain.", "The Debye temperature is that of a Debye spectrum with the same mean frequency, and can lie far from the usual one, which rests on the sound waves.", "The dispersion's lines are in the reciprocal axes of the conventional cell, and run from Γ up to the wave that doubles the primitive cell. A point with * is interpolated, which is least sure for the lowest branches, and can make a real mode imaginary. At ζ = 0 the longitudinal modes have their shift for that direction.", "Wavevectors q are in the reciprocal axes of the conventional cell.", "The remaining notes are on the crystal's structure and ground state.", "The gap in r²SCAN+U may be too narrow, but a U on Mo or W can also open a gap in a crystal that is really a metal.", "r²SCAN+U can choose the wrong magnetic order, or give one to a crystal that really has none.", "With a U, an order of the d orbitals can distort a crystal far more than it really does."], "caution": "Some of these results are doubtful; see the notes after them.", "values": {"has_imaginary_modes": false, "highest_frequency_cm-1": 730, "optical_frequencies_at_gamma_cm-1": [85, 94, 106, 110, 115, 119, 131, 132, 134, 139, 159, 162, 170, 173, 186, 200, 205, 214, 234, 246, 252, 264, 267, 269, 271, 279, 284, 290, 291, 309, 312, 319, 330, 335, 352, 370, 387, 393, 394, 415, 417, 425, 434, 445, 469, 474, 502, 508, 538, 565, 593, 604, 627, 725], "frequencies_at_zone_boundary_cm-1": {"q = (0, 0, 1/2)": [57, 59, 60, 69, 103, 106, 109, 110, 124, 125, 127, 132, 140, 147, 166, 170, 184, 189, 199, 210, 220, 229, 248, 252, 262, 269, 271, 272, 276, 282, 295, 300, 313, 325, 330, 332, 342, 365, 371, 393, 400, 408, 417, 420, 442, 447, 461, 468, 477, 507, 512, 533, 578, 580, 623, 673, 725], "q = (1/2, 0, 1/2)": [66, 72, 91, 92, 100, 101, 109, 111, 114, 132, 139, 139, 149, 152, 159, 168, 169, 178, 192, 207, 216, 218, 250, 264, 270, 276, 282, 288, 294, 303, 309, 318, 324, 324, 334, 341, 346, 354, 366, 379, 388, 399, 409, 417, 429, 441, 449, 475, 506, 512, 516, 536, 563, 606, 625, 649, 714], "q = (1/2, 1/2, 1/2)": [67, 72, 90, 92, 96, 102, 110, 112, 113, 132, 138, 141, 147, 153, 158, 165, 168, 178, 190, 207, 215, 217, 249, 257, 268, 279, 283, 283, 299, 302, 314, 314, 318, 327, 334, 337, 346, 362, 364, 380, 384, 401, 410, 416, 434, 450, 462, 481, 494, 507, 518, 532, 564, 609, 625, 649, 714], "q = (0, 1/2, 1/2)": [68, 76, 82, 84, 90, 100, 103, 112, 118, 123, 134, 150, 155, 160, 165, 172, 182, 183, 190, 204, 207, 214, 249, 254, 260, 264, 267, 270, 276, 285, 292, 306, 314, 319, 325, 328, 338, 367, 376, 387, 392, 394, 413, 420, 445, 454, 467, 474, 489, 490, 516, 518, 553, 626, 645, 683, 728], "q = (0, 1/2, 0)": [70, 70, 73, 75, 94, 96, 120, 123, 125, 126, 127, 132, 136, 144, 164, 176, 186, 197, 201, 206, 214, 223, 246, 249, 261, 267, 267, 272, 283, 284, 287, 299, 313, 313, 319, 331, 338, 374, 377, 382, 394, 400, 414, 426, 438, 452, 461, 480, 486, 506, 510, 512, 583, 607, 638, 697, 730], "q = (1/2, 1/2, 0)": [78, 78, 80, 83, 91, 102, 109, 110, 114, 118, 128, 137, 142, 157, 166, 170, 181, 183, 188, 188, 218, 223, 254, 256, 265, 277, 282, 291, 297, 308, 313, 320, 325, 329, 331, 336, 345, 357, 365, 377, 386, 399, 403, 410, 428, 455, 462, 486, 488, 505, 520, 565, 572, 602, 623, 642, 714], "q = (1/2, 0, 0)": [78, 79, 81, 82, 92, 102, 108, 110, 113, 116, 127, 140, 143, 156, 166, 169, 180, 185, 188, 192, 217, 223, 254, 257, 265, 279, 286, 294, 301, 309, 318, 319, 324, 327, 330, 333, 342, 355, 370, 373, 387, 400, 402, 405, 422, 450, 453, 481, 495, 514, 516, 564, 572, 602, 626, 643, 714]}, "dispersion_cm-1": {"(ζ, 0, 0)": {"ζ = 0": [0, 0, 0, 85, 94, 106, 110, 115, 120, 131, 132, 135, 139, 160, 162, 171, 174, 186, 201, 206, 218, 235, 247, 252, 265, 269, 271, 279, 283, 289, 291, 309, 312, 319, 330, 335, 348, 363, 376, 387, 394, 412, 415, 418, 433, 444, 469, 474, 496, 504, 530, 545, 572, 604, 622, 630, 725], "ζ = 1/4*": [40, 45, 79, 89, 99, 104, 106, 111, 113, 121, 124, 130, 144, 154, 168, 173, 180, 185, 193, 200, 222, 232, 249, 256, 267, 270, 277, 288, 291, 297, 303, 308, 314, 326, 331, 337, 343, 361, 377, 381, 387, 400, 407, 418, 431, 447, 459, 481, 492, 511, 522, 557, 571, 603, 625, 636, 720], "ζ = 1/2": [78, 79, 81, 82, 92, 102, 108, 110, 113, 116, 127, 140, 143, 156, 166, 169, 180, 185, 188, 192, 217, 223, 254, 257, 265, 279, 286, 294, 301, 309, 318, 319, 324, 327, 330, 333, 342, 355, 370, 373, 387, 400, 402, 405, 422, 450, 453, 481, 495, 514, 516, 564, 572, 602, 626, 643, 714]}, "(0, ζ, 0)": {"ζ = 0": [0, 0, 0, 85, 94, 106, 110, 115, 119, 131, 134, 135, 139, 161, 163, 170, 177, 186, 205, 213, 219, 234, 246, 252, 265, 267, 270, 271, 279, 285, 291, 309, 312, 316, 322, 330, 335, 369, 375, 393, 394, 395, 417, 418, 432, 443, 469, 473, 476, 504, 526, 543, 580, 604, 627, 692, 725], "ζ = 1/4*": [39, 40, 80, 84, 87, 104, 106, 117, 118, 127, 129, 133, 134, 158, 165, 173, 181, 194, 200, 212, 218, 223, 249, 252, 261, 265, 268, 273, 281, 288, 293, 299, 304, 319, 325, 330, 336, 373, 375, 384, 393, 398, 416, 419, 439, 453, 467, 472, 477, 504, 512, 536, 581, 606, 634, 693, 729], "ζ = 1/2": [70, 70, 73, 75, 94, 96, 120, 123, 125, 126, 127, 132, 136, 144, 164, 176, 186, 197, 201, 206, 214, 223, 246, 249, 261, 267, 267, 272, 283, 284, 287, 299, 313, 313, 319, 331, 338, 374, 377, 382, 394, 400, 414, 426, 438, 452, 461, 480, 486, 506, 510, 512, 583, 607, 638, 697, 730]}, "(0, 0, ζ)": {"ζ = 0": [0, 0, 0, 85, 94, 106, 110, 115, 119, 131, 134, 136, 139, 160, 162, 171, 185, 188, 203, 208, 213, 234, 246, 253, 264, 268, 270, 271, 280, 286, 291, 309, 311, 318, 330, 334, 340, 369, 375, 392, 394, 413, 417, 418, 434, 445, 460, 469, 476, 502, 508, 539, 570, 604, 623, 657, 725], "ζ = 1/4*": [30, 33, 63, 78, 88, 106, 108, 113, 114, 125, 133, 140, 143, 161, 166, 168, 176, 190, 201, 209, 217, 231, 247, 252, 263, 269, 270, 273, 279, 282, 292, 306, 312, 323, 329, 333, 341, 366, 375, 392, 397, 410, 417, 419, 438, 446, 460, 469, 476, 505, 510, 536, 572, 593, 623, 666, 725], "ζ = 1/2": [57, 59, 60, 69, 103, 106, 109, 110, 124, 125, 127, 132, 140, 147, 166, 170, 184, 189, 199, 210, 220, 229, 248, 252, 262, 269, 271, 272, 276, 282, 295, 300, 313, 325, 330, 332, 342, 365, 371, 393, 400, 408, 417, 420, 442, 447, 461, 468, 477, 507, 512, 533, 578, 580, 623, 673, 725]}}, "density_of_states": {"bin_width_cm-1": 40, "percent_of_modes": [0, 4, 12, 9, 9, 5, 9, 10, 8, 7, 6, 5, 5, 2, 1, 3, 2, 1, 1]}, "mean_frequency_cm-1": 303, "mean_frequency_by_element_cm-1": {"La": 139, "Mo": 235, "O": 383}, "debye_temperature_of_the_mean_frequency_K": 582, "widest_gap_cm-1": 16, "branch_groups": [{"branches": 56, "range_cm-1": [0, 697], "kinetic_energy_percent": {"O": 63, "La": 27, "Mo": 11}}, {"branches": 1, "range_cm-1": [713, 730], "kinetic_energy_percent": {"O": 99}}], "zero_point_energy_meV_per_atom": 56.4, "vibrational_free_energy_meV_per_atom": {"50 K": 56, "100 K": 54, "200 K": 43, "298 K": 24, "600 K": -72, "1000 K": -257}, "vibrational_entropy_J_per_K_mol_atoms": {"50 K": 1.6, "100 K": 5.8, "200 K": 14.9, "298 K": 22.4, "600 K": 38.0, "1000 K": 50.3}, "isochoric_heat_capacity_J_per_K_mol_atoms": {"50 K": 3.5, "100 K": 9.2, "200 K": 16.9, "298 K": 20.4, "600 K": 23.6, "1000 K": 24.4}, "isochoric_specific_heat_at_298_K_J_per_g_K": 0.359, "mean_on_site_force_constant_N_per_m": {"La": 194, "Mo": 429, "O": 157}, "rms_displacement_along_one_axis_at_298_K_Å": {"La": 0.07, "Mo": 0.067, "O": 0.085}, "rms_displacement_along_one_axis_at_0_K_Å": {"La": 0.032, "Mo": 0.033, "O": 0.058}, "rms_displacement_by_axis_at_298_K_Å": {"La": {"a": 0.072, "b": 0.069, "c": 0.071}, "Mo": {"a": 0.072, "b": 0.063, "c": 0.068}, "O": {"a": 0.084, "b": 0.085, "c": 0.086}}}, "structure": {"cell": {"a": 6.127, "b": 7.141, "c": 7.823, "alpha": 105.71, "beta": 90.06, "gamma": 115.33}, "sites": [["La", "1a", 0, 0, 0], ["La", "1a", 0.0043, 0.9998, 0.5273], ["La", "1a", 0.3819, 0.7656, 0.7167], ["La", "1a", 0.388, 0.7633, 0.1893], ["La", "1a", 0.6922, 0.3826, 0.8552], ["Mo", "1a", 0.4666, 0.3814, 0.359], ["Mo", "1a", 0.9382, 0.3821, 0.3531], ["O", "1a", 0.1005, 0.6964, 0.9384], ["O", "1a", 0.1214, 0.7045, 0.4385], ["O", "1a", 0.2001, 0.3802, 0.525], ["O", "1a", 0.2096, 0.3842, 0.1835], ["O", "1a", 0.2857, 0.0764, 0.2803], ["O", "1a", 0.2895, 0.0734, 0.7811], ["O", "1a", 0.5914, 0.6868, 0.4321], ["O", "1a", 0.5987, 0.6924, 0.9354], ["O", "1a", 0.6912, 0.3846, 0.541], ["O", "1a", 0.6982, 0.3781, 0.1764], ["O", "1a", 0.7858, 0.0676, 0.7757], ["O", "1a", 0.7995, 0.0592, 0.2827]], "relaxed_in": "r²SCAN+U (U = 2.7 eV on Mo)", "starting_structure": "a calculated one from the Alexandria database"}, "ground_state": {"method": "r²SCAN+U", "program": "dft", "energy_above_hull_meV_per_atom": 0, "magnetic_order": "antiferromagnetic"}, "notes_on_the_results": {"notes": ["The optical frequencies at Γ are without the shift of the longitudinal modes, which takes none above the highest.", "The zone's boundary is listed only where a wave doubles the cell. The softest mode there has 41% of its kinetic energy on Mo, 40% on La and 19% on O, and moves the atoms mostly along a.", "The forces are those of its calculated antiferromagnetic order at 0 K.", "Its d or f orbitals are ordered, and how its modes split depends on which of their states the search found.", "The remaining notes are on the crystal's structure and ground state.", "The crystal's structure is within 0.1 Å of space group C2.", "The crystal's relaxation began in space group C2/m with 19 atoms in the primitive cell, and didn't keep that symmetry.", "A U works against bonds between atoms of Mo or W, and favours moments in their place. In this crystal, atoms of Mo or W have moments, and their polyhedra share edges or faces. Not all such neighbours really bond. But if these do, their moments, their couplings and the gap may be false, and a form with shorter bonds may be more stable. An oxide may also seem much more stable than it is: of 36 with such moments, the U lowered the energy above the hull in 28, and by over 100 meV per atom in 11."]}, "run_times": {"this_property": ["r²SCAN+U single point, 514 runs (spin-polarised): from 59 s (38 atoms, 72 k-points) to 4.8 min (76 atoms, 36 k-points) on 16 vCPUs, summing to 24 h.", "PBEsol+U single point, 2 runs (38 atoms, 18 k-points, spin-polarised): 17 to 18 s each on 16 vCPUs (AMD EPYC).", "PBEsol+U search for the lowest filling of the orbitals (38 atoms, 4 k-points, spin-polarised, light settings): 2.6 min on 4 vCPUs (AMD EPYC).", "PBEsol+U relaxation, 2 runs (38 atoms, spin-polarised): 68 s (18 k-points, 12 steps) and 81 s (80 k-points, 2 steps) on 16 vCPUs (AMD EPYC).", "PBEsol+U single point with band energies, 2 runs (38 atoms, 80 k-points, spin-polarised): 2.1 min (bands at 60 k-points) and 3.0 min (bands at 105 k-points) on 16 vCPUs (AMD EPYC).", "PBEsol+U DFPT permittivity and Born charges with their ground state (38 atoms, 32 k-points, further k-points of its own for the field's response, spin-polarised): 2.3 min on 16 vCPUs (AMD EPYC).", "phonopy, phonon spectrum and thermal properties from given force constants (19 atoms): 29 s on 4 vCPUs (Intel Xeon).", "phonopy, phonon density of states from given force constants (19 atoms): 10 s on 4 vCPUs (Intel Xeon).", "phonopy, phonon dispersion from given force constants (19 atoms): 1 s on 4 vCPUs (Intel Xeon).", "Together these used 387 vCPU-hours."]}}